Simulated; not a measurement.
{"material": "amorphous SiO₂/largely crystalline HfO₂ with an oxide layer of Yb", "family": "dipole layers between amorphous silica and largely crystalline hafnia", "design": {"dopant": "Yb", "codopant": null, "share": 50}, "added_cations_1e14_per_cm2": {"Yb": 7.26}, "method": "Learned potentials made this structure. NEP89 quenched the two films, and PET-MAD relaxed them, and then, with every mass set to 25 u, melted the middle of the stack at 5000 K, held it at 3200 K for 4.5 ps, cooled it to 1400 K in 9 ps and then to 100 K, and relaxed it. r²SCAN in VASP at 420 eV (PAW, Γ point, dipole correction) then relaxed it for up to 12 steps, towards 0.12 eV/Å. Atoms tagged 0 stayed where the potentials put them, and those tagged 2 moved as one body. A threshold shift is the vacuum step of a blank, which is the same stack with a layer of HfO₂, less this stack's. The learned potential is poor for open 4f shells, so it melted Lu in place of Yb, and only the DFT relaxation tells the two apart. There Yb is trivalent, with its 4f electrons held in the core, so their levels are left out of the gap. Our DFT code has no PAW file of Eu, Gd or Yb with 4f in the core, so VASP calculated these cells. The undoped ones are our DFT code's.", "check_against_measurements": "This method missed its check: for six elements, differences between mean shifts were 0.32 V off, where 0.25 was allowed and predicting no change gives 0.44. That supports a large change's direction, and not its size. The other quantities are unchecked. No measured shift was compared for Yb.", "limits": "There is no silicon channel, gate metal or fixed charge, and the layer was put at the interface by hand. The potentials have no explicit long-range electrostatics. PET-MAD's energies favour large dipoles more than r²SCAN's do, so it probably exaggerates differences between layers. The slab's free faces can set its gap. The melt's height is fixed by an assumed volume for each oxide, which the added thickness mostly repeats.", "note": "This is one small glass. Its step scatters from glass to glass by 0.6 to 1.2 V, depending on the layer, so only the mean of many is a prediction. A state's shares are of its weight inside VASP's PAW spheres, and another division would give other shares.", "zero_of_the_shifts": "The blank only adds HfO₂ to HfO₂, which should shift nothing, yet its vacuum step lies 0.26 ± 0.05 V from that of the stack with no layer, for an unknown cause. So the zero of these shifts is unsure by about that much, and those from the blank were mostly more negative than the measured ones.", "threshold_shift_of_all_cells_V": {"mean": -0.272, "standard_error": 0.088, "cells": 127, "mean_from_the_stack_with_no_layer": -0.004}, "r2SCAN": {"vacuum_step_hafnia_less_silica_eV": -0.38, "slab_gap_eV": 3.74, "highest_filled_state_shares": {"O": 0.92, "Si": 0.0, "Hf": 0.08, "Yb": 0.0}, "lowest_empty_state_shares": {"O": 0.38, "Si": 0.18, "Hf": 0.05, "Yb": 0.39}, "threshold_shift_V": -1.212, "largest_force_left_eV_per_angstrom": 0.171, "dopants": {"Yb": {"effective_coordination_number": 5.13, "oxygen_bond_angstrom": 2.197, "share_of_its_oxygens_on_Si": 0.54, "share_of_its_oxygens_on_Hf": 0.38}}, "Si_O_Si_bridges": 42, "oxygens_on_one_Si": 13, "O_O_bonds": 0}, "structure_from_the_learned_potentials": {"cell_angstrom": [10.5, 10.5, 29.0], "elements": "O O O Si O Si O Si O O O Si Si O Si O Si O O Si O O O Si Si O O O Si Si O Si O Si O Si O Si O Si O O Si O Si O O O O Si O O O O O O O O O O Si O Si O Si O O O O O Si O O O O O Hf O Hf Hf Hf Hf O O O O Hf O O Hf O O Hf O O Hf O O Hf O O O Hf O O O O Hf O Hf Hf O O O Hf O Hf O Hf O Hf O O Hf O O O O O O O O O O Hf Hf O Hf O Hf O O Hf O O Yb O Yb O O Yb O O O O Yb Yb O O Yb Yb O O Yb", "tags": "00010110010111000001011011011100011010101001101101001010110000110101000111112111221121212222221222112111212122122211121211122221211211212212211211111111111111111111", "positions_angstrom": [[5.747, 2.725, 7.586], [1.735, 3.892, 5.617], [0.318, 4.396, 7.764], [6.562, 2.774, 8.987], [6.294, 5.914, 7.446], [5.894, 4.359, 11.516], [1.958, 4.426, 10.14], [0.259, 4.372, 6.136], [9.318, 0.576, 5.356], [5.755, 3.258, 15.913], [5.131, 6.697, 5.35], [9.544, 9.912, 10.643], [0.661, 4.983, 9.297], [4.472, 5.1, 11.173], [8.843, 1.992, 6.016], [10.344, 5.91, 5.733], [7.461, 5.685, 8.548], [9.013, 8.357, 5.996], [1.593, 8.544, 7.72], [6.749, 10.38, 9.754], [6.5, 4.325, 5.395], [6.467, 9.278, 8.592], [10.136, 9.816, 12.122], [5.953, 2.95, 5.997], [1.149, 8.162, 9.214], [7.378, 5.082, 11.361], [3.918, 0.04, 8.582], [9.795, 4.682, 10.176], [4.001, 6.527, 16.511], [5.544, 7.946, 8.912], [9.634, 3.344, 5.526], [9.035, 6.769, 6.198], [1.346, 0.962, 8.388], [9.013, 4.745, 11.617], [3.226, 0.096, 11.518], [6.416, 5.857, 5.817], [10.203, 8.649, 9.846], [2.049, 9.017, 6.237], [5.43, 0.213, 10.637], [10.226, 0.905, 8.419], [6.662, 6.816, 9.509], [4.352, 7.884, 7.689], [3.193, 3.701, 6.345], [0.994, 6.563, 9.204], [9.65, 3.253, 14.026], [0.735, 9.336, 5.38], [2.219, 8.891, 10.205], [4.64, 8.393, 10.181], [9.304, 1.963, 7.585], [3.834, 9.849, 10.165], [8.743, 6.346, 7.77], [9.842, 10.011, 7.692], [9.676, 5.917, 12.476], [4.4, 3.028, 5.432], [7.928, 9.738, 10.711], [3.531, 5.275, 6.826], [5.788, 3.06, 10.42], [0.837, 10.395, 18.456], [7.236, 1.981, 5.681], [2.794, 10.474, 6.345], [9.833, 9.723, 6.092], [7.792, 6.409, 5.242], [2.871, 4.663, 11.535], [3.819, 7.911, 17.471], [3.943, 6.858, 6.453], [9.86, 0.846, 9.977], [7.516, 4.09, 8.865], [2.572, 6.107, 15.796], [2.828, 7.73, 5.639], [3.059, 2.506, 7.468], [2.815, 0.906, 7.697], [7.239, 1.316, 9.163], [9.099, 9.469, 16.354], [2.258, 2.294, 19.957], [1.653, 5.249, 18.892], [7.359, 8.309, 17.947], [0.5, 5.588, 23.327], [9.01, 0.455, 19.165], [1.907, 4.386, 17.121], [0.372, 1.746, 19.402], [2.251, 8.252, 22.223], [7.499, 5.589, 23.327], [0.254, 8.031, 13.829], [7.644, 2.941, 18.043], [7.501, 6.841, 21.744], [4.12, 5.154, 17.419], [9.249, 8.252, 22.226], [5.75, 2.84, 20.083], [7.498, 4.117, 21.94], [5.746, 3.001, 22.23], [0.499, 9.367, 21.94], [9.248, 4.441, 23.755], [7.501, 0.336, 23.333], [7.497, 1.59, 21.752], [0.641, 3.916, 13.966], [0.5, 0.335, 23.334], [5.754, 9.689, 23.755], [2.249, 4.439, 23.757], [9.078, 4.347, 17.258], [0.472, 7.825, 17.98], [7.502, 9.37, 21.936], [7.996, 9.478, 13.926], [7.391, 6.875, 19.592], [4.412, 2.454, 17.965], [5.744, 1.633, 23.706], [7.715, 6.849, 14.392], [2.248, 6.881, 23.695], [0.404, 6.54, 19.616], [5.749, 6.884, 23.697], [3.998, 5.588, 23.326], [5.836, 4.068, 18.018], [3.996, 4.115, 21.937], [9.247, 9.687, 23.758], [9.251, 1.631, 23.706], [9.447, 9.235, 18.256], [9.238, 8.034, 20.027], [4.616, 1.715, 16.024], [2.247, 1.629, 23.708], [5.496, 9.302, 18.364], [5.747, 4.443, 23.752], [4.146, 1.519, 19.672], [5.289, 6.79, 15.578], [6.052, 0.396, 19.38], [2.247, 2.998, 22.232], [0.499, 6.84, 21.742], [4.0, 6.841, 21.742], [2.252, 9.686, 23.753], [9.177, 5.653, 18.892], [9.252, 6.882, 23.699], [2.687, 2.735, 15.999], [2.014, 7.997, 20.089], [0.499, 1.588, 21.75], [10.037, 1.748, 14.405], [7.258, 5.23, 16.946], [9.247, 3.0, 22.231], [2.191, 8.864, 18.418], [3.996, 1.589, 21.75], [5.752, 8.252, 22.223], [6.216, 5.392, 19.416], [4.002, 0.336, 23.333], [4.004, 9.368, 21.939], [9.299, 2.799, 20.177], [7.566, 1.771, 19.657], [0.499, 4.115, 21.94], [5.857, 8.163, 20.042], [7.129, 8.542, 15.584], [9.027, 3.375, 12.497], [8.768, 7.802, 12.894], [4.132, 1.376, 14.126], [2.962, 3.145, 12.218], [1.679, 9.234, 12.47], [5.566, 10.321, 16.54], [0.281, 3.022, 17.856], [5.835, 3.698, 12.972], [3.647, 10.219, 18.849], [1.959, 2.138, 14.077], [9.939, 10.17, 14.522], [0.231, 5.156, 16.35], [1.576, 0.048, 14.016], [6.673, 5.001, 14.874], [0.984, 6.016, 14.192], [2.27, 5.806, 12.498], [8.649, 3.933, 15.118], [4.606, 1.743, 12.15]]}, "structure_after_r2SCAN": {"cell_angstrom": [10.5, 10.5, 29.0], "elements": "O O O Si O Si O Si O O O Si Si O Si O Si O O Si O O O Si Si O O O Si Si O Si O Si O Si O Si O Si O O Si O Si O O O O Si O O O O O O O O O O Si O Si O Si O O O O O Si O O O O O Hf O Hf Hf Hf Hf O O O O Hf O O Hf O O Hf O O Hf O O Hf O O O Hf O O O O Hf O Hf Hf O O O Hf O Hf O Hf O Hf O O Hf O O O O O O O O O O Hf Hf O Hf O Hf O O Hf O O Yb O Yb O O Yb O O O O Yb Yb O O Yb Yb O O Yb", "tags": "00010110010111000001011011011100011010101001101101001010110000110101000111112111221121212222221222112111212122122211121211122221211211212212211211111111111111111111", "positions_angstrom": [[5.747, 2.725, 7.586], [1.735, 3.892, 5.617], [0.318, 4.396, 7.764], [6.583, 2.756, 8.968], [6.294, 5.914, 7.446], [5.858, 4.329, 11.446], [1.959, 4.367, 10.075], [0.259, 4.372, 6.136], [9.318, 0.576, 5.356], [5.746, 3.029, 15.698], [5.131, 6.697, 5.35], [9.582, 9.907, 10.638], [0.657, 4.952, 9.285], [4.451, 5.083, 11.1], [8.843, 1.992, 6.016], [10.344, 5.91, 5.733], [7.461, 5.685, 8.548], [9.013, 8.357, 5.996], [1.593, 8.544, 7.72], [6.776, 10.356, 9.738], [6.5, 4.325, 5.395], [6.478, 9.261, 8.568], [10.233, 9.799, 12.079], [5.953, 2.95, 5.997], [1.145, 8.128, 9.201], [7.357, 5.03, 11.311], [3.918, 0.04, 8.582], [9.777, 4.63, 10.116], [3.954, 6.282, 16.291], [5.551, 7.937, 8.904], [9.634, 3.344, 5.526], [9.035, 6.769, 6.198], [1.346, 0.962, 8.388], [8.974, 4.598, 11.541], [3.204, 0.061, 11.484], [6.416, 5.857, 5.817], [10.209, 8.638, 9.815], [2.049, 9.017, 6.237], [5.452, 0.172, 10.614], [10.226, 0.905, 8.419], [6.669, 6.811, 9.511], [4.352, 7.884, 7.689], [3.193, 3.701, 6.345], [0.974, 6.536, 9.207], [9.618, 3.044, 13.831], [0.735, 9.336, 5.38], [2.241, 8.826, 10.178], [4.652, 8.373, 10.178], [9.304, 1.963, 7.585], [3.812, 9.813, 10.145], [8.743, 6.346, 7.77], [9.842, 10.011, 7.692], [9.651, 5.713, 12.458], [4.4, 3.028, 5.432], [7.965, 9.713, 10.675], [3.531, 5.275, 6.826], [5.762, 3.033, 10.358], [0.787, 10.151, 18.177], [7.236, 1.981, 5.681], [2.794, 10.474, 6.345], [9.833, 9.723, 6.092], [7.792, 6.409, 5.242], [2.861, 4.602, 11.472], [3.791, 7.669, 17.231], [3.943, 6.858, 6.453], [9.865, 0.852, 9.974], [7.516, 4.09, 8.865], [2.507, 5.902, 15.599], [2.828, 7.73, 5.639], [3.059, 2.506, 7.468], [2.815, 0.906, 7.697], [7.255, 1.297, 9.142], [9.026, 9.234, 16.141], [2.225, 2.039, 19.648], [1.621, 4.998, 18.662], [7.303, 8.057, 17.678], [0.474, 5.335, 23.008], [8.974, 0.215, 18.881], [1.863, 4.149, 16.901], [0.335, 1.492, 19.125], [2.225, 7.999, 21.904], [7.473, 5.336, 23.008], [0.205, 7.863, 13.654], [7.608, 2.696, 17.775], [7.474, 6.588, 21.425], [4.086, 4.903, 17.184], [9.223, 7.999, 21.907], [5.723, 2.586, 19.777], [7.471, 3.864, 21.621], [5.72, 2.748, 21.91], [0.472, 9.114, 21.621], [9.222, 4.188, 23.436], [7.474, 0.083, 23.014], [7.471, 1.337, 21.433], [0.61, 3.702, 13.731], [0.473, 0.082, 23.015], [5.728, 9.436, 23.436], [2.223, 4.186, 23.438], [9.043, 4.104, 17.047], [0.449, 7.588, 17.691], [7.476, 9.117, 21.617], [7.989, 9.297, 13.733], [7.367, 6.616, 19.283], [4.367, 2.223, 17.711], [5.718, 1.38, 23.387], [7.654, 6.688, 14.203], [2.221, 6.628, 23.376], [0.387, 6.317, 19.327], [5.723, 6.631, 23.378], [3.972, 5.335, 23.006], [5.8, 3.826, 17.814], [3.97, 3.862, 21.618], [9.221, 9.434, 23.439], [9.224, 1.378, 23.387], [9.436, 8.998, 18.016], [9.209, 7.796, 19.731], [4.611, 1.499, 15.825], [2.22, 1.376, 23.389], [5.448, 9.044, 18.124], [5.72, 4.19, 23.432], [4.108, 1.255, 19.386], [5.23, 6.536, 15.34], [6.004, 0.151, 19.093], [2.221, 2.745, 21.913], [0.473, 6.587, 21.423], [3.973, 6.588, 21.423], [2.225, 9.433, 23.434], [9.156, 5.413, 18.655], [9.225, 6.629, 23.38], [2.65, 2.537, 15.792], [1.984, 7.776, 19.783], [0.473, 1.335, 21.431], [10.009, 1.54, 14.201], [7.229, 5.012, 16.766], [9.221, 2.748, 21.912], [2.153, 8.634, 18.114], [3.97, 1.336, 21.431], [5.726, 7.999, 21.904], [6.172, 5.148, 19.194], [3.975, 0.083, 23.014], [3.978, 9.115, 21.62], [9.262, 2.541, 19.873], [7.533, 1.509, 19.367], [0.473, 3.862, 21.621], [5.835, 7.908, 19.754], [7.078, 8.391, 15.388], [8.951, 3.17, 12.311], [8.709, 7.623, 12.716], [4.076, 1.21, 13.953], [2.984, 3.085, 12.12], [1.725, 9.032, 12.466], [5.555, 10.065, 16.279], [0.242, 2.784, 17.594], [5.8, 3.624, 12.879], [3.601, 9.974, 18.562], [1.921, 1.926, 13.908], [9.936, 9.973, 14.39], [0.186, 4.934, 16.134], [1.603, -0.188, 14.016], [6.632, 4.837, 14.718], [0.868, 5.817, 14.077], [2.234, 5.747, 12.414], [8.619, 3.728, 14.918], [4.632, 1.699, 12.055]]}, "run_times": ["melt and quench of 2 cells with the learned potential PET-MAD, 64 runs (164 atoms): 2,050 to 5,884 s each on 4 vCPUs (AMD EPYC, Intel Xeon).", "r²SCAN relaxation in VASP, 128 runs (164 atoms): 921 to 14,231 s each on 16 vCPUs (AMD EPYC, Intel Xeon).", "HSE06 single point in VASP, 4 runs (164 atoms): 1,206 to 1,840 s each on 16 vCPUs (AMD EPYC)."]}